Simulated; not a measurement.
{"material": "amorphous SiO₂/largely crystalline HfO₂ with an oxide layer of 75% Sr and 25% Tc", "family": "dipole layers between amorphous silica and largely crystalline hafnia", "design": {"dopant": "Tc", "codopant": "Sr", "share": 75}, "added_cations_1e14_per_cm2": {"Sr": 5.44, "Tc": 1.81}, "method": "Learned potentials made this structure. NEP89 quenched the two films, and PET-MAD relaxed them, and then, with every mass set to 25 u, melted the middle of the stack at 5000 K, held it at 3200 K for 4.5 ps, cooled it to 1400 K in 9 ps and then to 100 K, and relaxed it. r²SCAN at 500 eV (PAW, Γ point, dipole correction) then relaxed it for up to 12 steps, towards 0.12 eV/Å. Atoms tagged 0 stayed where the potentials put them, and those tagged 2 moved as one body. The undoped stacks' and crystalline oxides' values were calculated beforehand in the DFT code, with the same PAW files. A threshold shift is the vacuum step of a blank, which is the same stack with a layer of HfO₂, less this stack's. In trials with Tc alone, no chain of bonds joined the silica to the hafnia in 8 of 11 cells. The shift of such a cell is that of two separate faces with the oxide between them, and not of a bonded gate stack.", "check_against_measurements": "This method missed its check: for six elements, differences between mean shifts were 0.32 V off, where 0.25 was allowed and predicting no change gives 0.44. That supports a large change's direction, and not its size. The other quantities are unchecked. Measured with Sr alone, in other stacks: the most negative of five caps of unknown dose (Kirsch et al., Applied Physics Letters, 2008), whose shifts were 0.25 to 0.6 V in size (Sivasubramani et al., VLSI Symposium 2007). No measured shift was compared for Tc.", "limits": "There is no silicon channel, gate metal or fixed charge, and the layer was put at the interface by hand. The potentials have no explicit long-range electrostatics. PET-MAD's energies favour large dipoles more than r²SCAN's do, so it probably exaggerates differences between layers. The slab's free faces can set its gap. The melt's height is fixed by an assumed volume for each oxide, which the added thickness mostly repeats.", "note": "This is one small glass. Its step scatters from glass to glass by 0.6 to 1.2 V, depending on the layer, so only the mean of many is a prediction. A state's shares are as the DFT code divides it among the atoms, and another division would give other shares.", "zero_of_the_shifts": "The blank only adds HfO₂ to HfO₂, which should shift nothing, yet its vacuum step lies 0.26 ± 0.05 V from that of the stack with no layer, for an unknown cause. So the zero of these shifts is unsure by about that much, and those from the blank were mostly more negative than the measured ones.", "threshold_shift_of_all_cells_V": {"mean": -0.883, "standard_error": 0.09, "cells": 110, "mean_from_the_stack_with_no_layer": -0.602}, "r2SCAN": {"vacuum_step_hafnia_less_silica_eV": 0.787, "slab_gap_eV": 1.722, "highest_filled_state_shares": {"O": 0.95, "Si": 0.0, "Hf": 0.04, "Sr": 0.01, "Tc": 0.0}, "lowest_empty_state_shares": {"O": 0.5, "Si": 0.0, "Hf": 0.0, "Sr": 0.01, "Tc": 0.49}, "threshold_shift_V": -2.693, "largest_force_left_eV_per_angstrom": 0.05, "dopants": {"Sr": {"effective_coordination_number": 5.19, "oxygen_bond_angstrom": 2.497, "share_of_its_oxygens_on_Si": 0.32, "share_of_its_oxygens_on_Hf": 0.5}, "Tc": {"effective_coordination_number": 3.99, "oxygen_bond_angstrom": 1.711, "share_of_its_oxygens_on_Si": 0.0, "share_of_its_oxygens_on_Hf": 0.12}}, "Si_O_Si_bridges": 45, "oxygens_on_one_Si": 6, "O_O_bonds": 0}, "structure_from_the_learned_potentials": {"cell_angstrom": [10.5, 10.5, 30.0], "elements": "O O O O O Si O Si O O O O Si O Si O Si O Si O O O O Si O Si Si Si O Si O O O Si O Si Si O Si Si O O Si O O Si O Si O O O O O O O Si Si O O O O Si O O O O O O Si O O Si O Hf O O O O Hf Hf O O Hf O O Hf O O Hf O Hf O O O O O Hf O Hf O O O O O O O Hf O O O Hf Hf Hf O O Hf O Hf Hf O O O Hf Hf Hf O O O O O O Hf Hf Hf O O Hf O O O O O O Hf O Sr O Tc O O Sr O Tc Sr Sr O O O O O O Sr Sr O O", "tags": "000101110101011001100000000101101110000000101101110011000101111110111101122221211211221121212222121122221221211221121212221111222112111211111212111111111111111111111", "positions_angstrom": [[1.98, 3.914, 7.946], [7.871, 2.614, 8.064], [5.545, 5.747, 6.568], [4.784, 7.979, 10.208], [4.013, 0.08, 5.988], [0.271, 0.038, 11.788], [3.029, 6.411, 11.287], [3.481, 4.009, 13.68], [9.98, 6.447, 5.186], [9.029, 3.318, 12.706], [4.756, 4.007, 8.336], [5.414, 2.441, 10.597], [0.583, 4.335, 8.676], [7.102, 9.285, 10.076], [3.156, 10.128, 12.104], [0.914, 9.46, 8.925], [7.845, 2.907, 6.449], [4.407, 5.308, 14.063], [1.925, 0.13, 9.513], [8.814, 4.104, 5.928], [8.344, 1.584, 5.613], [6.611, 7.559, 8.245], [1.002, 4.284, 5.532], [5.262, 9.753, 6.604], [1.362, 9.98, 6.412], [8.335, 0.04, 6.136], [10.143, 5.045, 6.027], [8.492, 1.964, 12.137], [5.351, 8.254, 5.98], [5.904, 5.889, 13.621], [9.657, 0.871, 12.674], [2.798, 0.661, 8.239], [9.616, 7.194, 13.605], [5.368, 1.888, 12.148], [1.692, 0.055, 12.711], [9.176, 7.733, 5.825], [5.084, 4.227, 6.766], [10.095, 8.07, 7.121], [2.203, 3.553, 6.358], [0.196, 9.522, 7.477], [6.27, 3.27, 6.198], [4.989, 9.603, 8.191], [4.881, 3.842, 9.925], [9.394, 0.018, 7.391], [8.535, 1.706, 10.509], [2.343, 4.966, 11.097], [2.123, 1.965, 6.053], [4.201, 7.482, 11.615], [5.37, 5.985, 17.265], [5.799, 5.072, 10.412], [6.756, 10.362, 6.475], [8.835, 9.25, 5.207], [3.503, 8.622, 12.556], [4.462, 0.548, 12.386], [10.26, 2.956, 8.848], [2.582, 0.539, 6.64], [6.294, 7.138, 6.698], [3.037, 10.046, 10.491], [7.734, 7.048, 6.017], [6.798, 4.858, 12.719], [8.207, 4.229, 10.164], [7.272, 5.183, 11.155], [7.963, 6.602, 11.114], [2.206, 4.366, 12.628], [0.865, 0.916, 10.472], [10.331, 5.324, 7.629], [3.349, 3.937, 10.407], [1.0, 5.041, 10.122], [8.705, 2.872, 9.423], [6.676, 6.566, 14.833], [3.7, 4.014, 5.95], [5.888, 8.694, 9.251], [0.122, 2.475, 19.042], [1.831, 7.274, 23.286], [5.329, 0.591, 24.814], [0.081, 0.904, 22.988], [5.328, 3.398, 24.752], [6.987, 2.464, 18.78], [8.832, 2.024, 23.281], [7.043, 8.53, 20.616], [1.829, 7.804, 21.059], [1.829, 0.591, 24.809], [3.763, 3.608, 20.702], [7.78, 10.148, 17.232], [5.332, 8.651, 24.76], [5.332, 7.275, 23.29], [5.541, 8.708, 16.664], [2.751, 5.243, 20.566], [3.582, 9.94, 24.385], [8.859, 7.256, 21.123], [0.083, 9.942, 24.383], [8.473, 4.601, 20.503], [3.58, 0.906, 22.994], [8.831, 5.839, 24.811], [5.326, 5.838, 24.814], [7.085, 8.683, 22.809], [1.826, 1.311, 19.188], [0.081, 6.158, 22.992], [10.426, 8.772, 20.632], [2.384, 5.29, 17.569], [1.829, 5.838, 24.807], [3.58, 6.158, 22.991], [1.827, 3.398, 24.746], [7.08, 6.159, 22.998], [0.027, 7.527, 19.019], [3.574, 3.428, 22.796], [0.078, 4.687, 24.376], [5.651, 9.695, 19.919], [0.08, 8.678, 22.806], [7.911, 5.278, 17.748], [10.382, 3.508, 20.658], [3.577, 4.688, 24.378], [5.33, 2.024, 23.285], [8.817, 2.17, 21.148], [5.325, 7.489, 21.212], [7.082, 9.941, 24.39], [3.281, 7.768, 18.824], [1.83, 2.023, 23.278], [8.941, 6.158, 19.304], [1.834, 8.649, 24.755], [8.829, 3.4, 24.75], [0.076, 3.429, 22.793], [2.98, 3.435, 17.012], [6.169, 4.279, 17.965], [1.858, 6.372, 19.265], [8.911, 1.594, 15.609], [7.079, 3.432, 22.799], [7.081, 0.909, 23.0], [8.832, 8.65, 24.763], [5.473, 7.077, 12.546], [5.573, 4.47, 19.882], [7.079, 4.689, 24.383], [7.036, 3.159, 20.685], [3.802, 8.744, 20.482], [0.227, 5.121, 19.556], [8.836, 0.592, 24.811], [6.8, 7.276, 16.864], [2.649, 3.491, 14.946], [5.304, 2.243, 21.23], [6.923, 1.54, 12.568], [3.428, 2.768, 18.963], [3.589, 8.682, 22.804], [6.146, 1.101, 15.561], [8.832, 7.277, 23.291], [10.251, 5.112, 15.336], [7.688, 8.642, 12.371], [1.827, 2.455, 21.07], [10.125, 6.814, 15.176], [1.171, 7.504, 15.449], [4.923, 3.233, 16.81], [3.561, 7.295, 16.437], [7.938, 9.7, 14.497], [7.677, 0.394, 15.688], [5.095, 0.597, 18.088], [0.22, 2.877, 14.262], [2.057, 1.671, 17.189], [8.635, 9.758, 20.639], [7.472, 7.612, 18.844], [10.104, 9.152, 11.417], [8.981, 7.479, 16.299], [4.55, 2.98, 13.03], [9.176, 7.845, 9.619], [8.924, 0.878, 18.977], [0.548, 10.308, 19.586], [3.244, 0.008, 19.724]]}, "structure_after_r2SCAN": {"cell_angstrom": [10.5, 10.5, 30.0], "elements": "O O O O O Si O Si O O O O Si O Si O Si O Si O O O O Si O Si Si Si O Si O O O Si O Si Si O Si Si O O Si O O Si O Si O O O O O O O Si Si O O O O Si O O O O O O Si O O Si O Hf O O O O Hf Hf O O Hf O O Hf O O Hf O Hf O O O O O Hf O Hf O O O O O O O Hf O O O Hf Hf Hf O O Hf O Hf Hf O O O Hf Hf Hf O O O O O O Hf Hf Hf O O Hf O O O O O O Hf O Sr O Tc O O Sr O Tc Sr Sr O O O O O O Sr Sr O O", "tags": "000101110101011001100000000101101110000000101101110011000101111110111101122221211211221121212222121122221221211221121212221111222112111211111212111111111111111111111", "positions_angstrom": [[1.98, 3.914, 7.946], [7.871, 2.614, 8.064], [5.545, 5.747, 6.568], [4.76, 7.959, 10.185], [4.013, 0.08, 5.988], [0.29, 0.086, 11.812], [2.959, 6.443, 11.25], [3.402, 3.945, 13.666], [9.98, 6.447, 5.186], [9.033, 3.373, 12.7], [4.756, 4.007, 8.336], [5.428, 2.474, 10.594], [0.583, 4.335, 8.676], [7.082, 9.264, 10.104], [3.177, 10.128, 12.088], [0.914, 9.46, 8.925], [7.845, 2.907, 6.449], [4.356, 5.226, 14.04], [1.921, 0.132, 9.517], [8.814, 4.104, 5.928], [8.344, 1.584, 5.613], [6.611, 7.559, 8.245], [1.002, 4.284, 5.532], [5.262, 9.753, 6.604], [1.362, 9.98, 6.412], [8.335, 0.04, 6.136], [10.143, 5.045, 6.027], [8.512, 2.007, 12.147], [5.351, 8.254, 5.98], [5.84, 5.807, 13.585], [9.695, 0.944, 12.694], [2.798, 0.661, 8.239], [9.531, 7.318, 13.638], [5.37, 1.892, 12.136], [1.725, 0.07, 12.7], [9.176, 7.733, 5.825], [5.084, 4.227, 6.766], [10.095, 8.07, 7.121], [2.203, 3.553, 6.358], [0.196, 9.522, 7.477], [6.27, 3.27, 6.198], [4.989, 9.603, 8.191], [4.889, 3.868, 9.925], [9.394, 0.018, 7.391], [8.543, 1.726, 10.519], [2.32, 4.973, 11.093], [2.123, 1.965, 6.053], [4.162, 7.467, 11.59], [5.186, 5.754, 17.127], [5.819, 5.108, 10.35], [6.756, 10.362, 6.475], [8.835, 9.25, 5.207], [3.51, 8.62, 12.538], [4.522, 0.506, 12.304], [10.26, 2.956, 8.848], [2.582, 0.539, 6.64], [6.294, 7.138, 6.698], [3.027, 10.024, 10.477], [7.734, 7.048, 6.017], [6.726, 4.781, 12.663], [8.217, 4.25, 10.136], [7.27, 5.177, 11.144], [7.969, 6.594, 11.157], [2.172, 4.37, 12.603], [0.882, 0.941, 10.471], [10.331, 5.324, 7.629], [3.36, 3.98, 10.402], [0.986, 5.04, 10.11], [8.708, 2.881, 9.425], [6.659, 6.496, 14.753], [3.7, 4.014, 5.95], [5.877, 8.683, 9.257], [-0.16, 2.227, 18.987], [1.595, 7.023, 23.233], [5.093, 0.34, 24.761], [-0.155, 0.653, 22.934], [5.092, 3.147, 24.698], [6.801, 2.29, 18.738], [8.596, 1.773, 23.228], [6.806, 8.295, 20.586], [1.596, 7.561, 21.009], [1.593, 0.34, 24.756], [3.514, 3.338, 20.653], [7.275, 10.403, 17.09], [5.097, 8.4, 24.707], [5.096, 7.024, 23.237], [5.356, 8.5, 16.633], [2.472, 4.954, 20.556], [3.346, 9.689, 24.332], [8.634, 7.021, 21.064], [-0.153, 9.691, 24.33], [8.244, 4.384, 20.451], [3.345, 0.654, 22.94], [8.596, 5.588, 24.758], [5.09, 5.586, 24.76], [6.849, 8.432, 22.755], [1.556, 1.083, 19.086], [-0.155, 5.906, 22.938], [10.194, 8.542, 20.587], [2.187, 5.079, 17.543], [1.594, 5.587, 24.754], [3.345, 5.907, 22.938], [1.591, 3.147, 24.693], [6.844, 5.908, 22.945], [-0.185, 7.294, 18.97], [3.338, 3.177, 22.743], [-0.158, 4.436, 24.323], [5.421, 9.492, 19.927], [-0.155, 8.427, 22.752], [7.725, 5.097, 17.666], [10.143, 3.262, 20.605], [3.341, 4.437, 24.324], [5.094, 1.772, 23.231], [8.569, 1.941, 21.09], [5.091, 7.251, 21.15], [6.846, 9.69, 24.336], [3.093, 7.49, 18.832], [1.594, 1.772, 23.225], [8.737, 5.935, 19.263], [1.598, 8.398, 24.702], [8.594, 3.148, 24.697], [-0.16, 3.178, 22.74], [2.807, 3.248, 16.989], [5.99, 4.07, 17.911], [1.629, 6.132, 19.27], [8.336, 1.893, 15.442], [6.843, 3.181, 22.745], [6.845, 0.658, 22.947], [8.597, 8.399, 24.71], [5.413, 6.995, 12.505], [5.314, 4.239, 19.799], [6.843, 4.438, 24.329], [6.804, 2.964, 20.649], [3.575, 8.527, 20.454], [-0.005, 4.873, 19.492], [8.6, 0.341, 24.758], [6.606, 7.081, 16.837], [2.536, 3.42, 14.903], [5.074, 2.009, 21.161], [6.934, 1.589, 12.563], [3.197, 2.49, 18.891], [3.354, 8.43, 22.751], [5.689, 0.92, 15.1], [8.596, 7.026, 23.238], [10.106, 5.215, 15.368], [7.584, 8.591, 12.461], [1.59, 2.18, 20.981], [9.963, 6.914, 15.229], [0.98, 7.625, 15.578], [4.757, 2.975, 16.789], [3.355, 7.144, 16.484], [7.928, 9.804, 14.483], [7.282, 0.529, 15.491], [4.895, 0.464, 18.151], [0.008, 2.906, 14.499], [1.713, 1.586, 17.062], [8.407, 9.517, 20.617], [7.266, 7.42, 18.788], [10.09, 9.216, 11.438], [8.771, 7.536, 16.318], [4.464, 2.916, 13.004], [9.183, 7.888, 9.698], [8.65, 0.619, 18.956], [0.297, 10.064, 19.495], [2.98, -0.251, 19.574]]}, "run_times": ["melt and quench of 2 cells with the learned potential PET-MAD, 64 runs (165 atoms): 2,570 to 5,866 s each on 4 vCPUs (AMD EPYC, Intel Xeon).", "r²SCAN relaxation, 127 runs (165 atoms): 171 to 1,228 s each on 16 vCPUs (AMD EPYC, Intel Xeon).", "HSE06 single point, 4 runs (165 atoms): 699 to 2,235 s each on 16 vCPUs (AMD EPYC, Intel Xeon)."]}